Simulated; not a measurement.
{"formula": "SrCu3S3", "space_group": "P6_3/m", "property": "optical response and colour of a metal", "method": {"name": "r²SCAN", "program": "dft", "known_error": "In our tests on 21 metals, its reflectance near 633 nm missed the measured one by 4 percentage points in the median, but by 19 to 28 in copper, TiN and AuAl₂, and in an earlier test by 38 in VN."}, "notes": ["The spectrum is that of independent particles, without local fields or spin–orbit coupling. The free electrons' damping isn't calculated, but taken as 0.1 eV. The transitions between bands are smeared by 0.1 eV, and their lifetimes, which would smooth peaks and dips, are left out.", "A reflectance is a flat surface's at normal incidence, and the colour is that of its mirror reflection in daylight. They and ε are means over polarisations. The film is free-standing and has that mean ε, and the sunlight is AM1.5G. The sphere is far smaller than the wavelength, and a value for a range is a mean over photon energy. The dip is the lowest clear local minimum from 390 to 750 nm, and its place is only rough.", "The lowest plasmon is taken as the first energy at which ε₁ rises through zero with an ε₂ under 2, or under 5 if that zero is sharp. The strongest peak of energy loss can lie far higher."], "caution": "Some of these results are doubtful; see the notes after them.", "structure": {"cell": {"a": 9.524, "c": 3.764}, "sites": [["Sr", "2c", "1/3", "2/3", 0.25], ["Cu", "6h", 0.3199, 0.0234, 0.25], ["S", "6h", 0.3988, 0.2838, 0.25]], "relaxed_in": "r²SCAN", "starting_structure": "a calculated one from the Alexandria database"}, "values": {"unscreened_plasma_energy_of_free_electrons_eV": 2.13, "least_unscreened_plasma_energy_over_polarisations_eV": 0.68, "polarisation_of_plasmon_and_onset": "along c", "lowest_plasmon_eV": 1.82, "interband_onset_eV": null, "width_of_clear_window_above_plasmon_eV": 0.24, "reflectance_percent": {"450 nm": 16, "550 nm": 11, "633 nm": 10, "650 nm": 10}, "permittivity_at_633_nm": {"ε1": 3.1, "ε2": 0.75}, "dip_in_reflectance": {"wavelength_nm": 630, "reflectance_percent": 10}, "interband_ε2": {"0.5 eV": 14, "0.75 eV": 12, "1 eV": 8.1, "1.25 eV": 1.9, "1.5 eV": 0.35, "2 eV": 0.72, "3 eV": 0.81, "5 eV": 7.8}, "colour_CIELAB": {"L*": 40, "a*": 3, "b*": -11, "C*": 11}, "sunlight_absorbed_by_an_opaque_piece_percent": 72, "daylight_through_a_10_nm_film_percent": 92, "width_of_hyperbolic_range_eV": 0.28, "absorption_of_a_small_sphere_in_water_um2_per_um3": {"400 to 700 nm": 3.0, "700 to 1350 nm": 18}, "mean_interband_ε2_from_800_to_2500_nm": 6.6}, "ground_state": {"method": "r²SCAN", "program": "dft", "energy_above_hull_meV_per_atom": 45, "magnetic_order": "none"}, "notes_on_the_results": {"notes": ["The free electrons' plasma energy is 2.13 eV (0.7 across c and 3.6 along c). The plasmon is given for light polarised along c, where the crystal conducts best. With the transitions between bands, the lowest plasmon lies at 1.82 eV, where that polarisation's ε₁ rises through zero and ε₂, with the free electrons' part, is 1.1. By axis, the lowest plasmons are: 1.32 eV across c and 1.82 eV along c.", "Up to 8 eV, the mean ε₂ of the transitions between bands has local peaks of 0.72 at 2.0 eV and 8.5 at 4.8 eV. For light polarised along c, the ε₂ of the transitions between bands is already over 1 at 0.3 eV, the lowest energy that is looked at, so no onset is given. But it falls under 1 higher up. Counting only energies below 5 eV, it stays there longest from 2.29 eV, and that stretch ends at 3.70 eV. It stays under 1 from the plasmon up to 2.06 eV, which is a clear window of 0.24 eV.", "At 633 nm, depending on the polarisation, it reflects 12% across c and 6% along c, a contrast of 7 points by the unrounded values.", "Between 0.5 and 5 eV, a small sphere of it in water absorbs with its most prominent peak at 1.47 eV, where its cross-section for each volume is 79 μm² per μm³ and ε is −3.5 + 0.67i for the polarisation that absorbs most. The sphere's plasmon needs ε₁ near −3.5 and a small ε₂.", "From 1.36 eV to 1.64 eV the crystal is hyperbolic: ε₁ is negative for one polarisation and positive for another, and in both larger in size than ε₂. The loss matters least at 1.46 eV, where ε is 2.1 + 0.39i across c and −3.6 + 0.68i along c. Its lower end is set by the positive ε₁, and just beyond it ε is 0.55 + 0.75i across c. Its upper end is set by the negative ε₁, and just beyond it ε is −0.96 + 0.99i along c.", "r²SCAN puts the filled d bands of Cu too high, so any transitions from them begin too low, in a true metal by some tenths of an eV. Its free electrons move almost only along one direction. Such a metal often opens a gap by a Peierls distortion, which needs a larger cell or less symmetry than the relaxation allows."]}, "run_times": {"this_property": ["r²SCAN single point with independent-particle optics (14 atoms, 300 k-points, 180 bands, k·p interpolation between the k-points): 2.8 min on 4 vCPUs (Intel Xeon)."]}}